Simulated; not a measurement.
{"material": "amorphous Al₂Ge₂O₇ on 4H-SiC", "family": "amorphous insulators on GaN and silicon carbide", "design": {"channel": "4H-SiC", "host": "Ge", "guest": "Al", "share": 0.5, "nitrogen": 0}, "what": "one cell of amorphous Al₂Ge₂O₇", "formula": "Al22Ge22O77", "method": "Quenched from the melt with the learned potential PET-MAD, which also gave the vibrations, and relaxed with its cell in r²SCAN (our DFT code). The gap with vibrations is from one snapshot, so its difference from the gap at rest is noisy. A gap is at Γ. It passes over one filled level for every 20 anions, and up to as many empty ones that are spread over fewer than ten atoms. The optical permittivity is from r²SCAN in VASP.", "check_against_measurements": {"summary": "Barriers for holes were compared with 18 photoemission values from three groups, mostly of simple oxides on GaN. A change of insulator within one group's values was 0.63 eV off, against 1.03 eV for predicting no change, but among the metal oxides alone it was hardly better than predicting no change. Barriers for electrons failed the same check (1.6 eV off, no better than no change), and oxynitrides, the interface's own dipole and the other properties are unchecked.", "properties": {"barrier for holes": {"bar": "missed, with an error in a change of 0.63 eV, where 0.5 was allowed and predicting no change gives 1.03", "least_change_taken_as_resolved": "0.65 eV"}}, "failed": {"barrier for electrons": "an error in a change of 1.63 eV, against a bar of 0.50 and 1.60 for predicting no change"}}, "known_limit": "Against 12 measured cases on GaN and SiC, ten of this method's conduction edges were within about 0.8 eV, as often high as low. MgO's was about 3 eV too low, and that of an oxide of Al and Ti 1.5 eV too high. So a change in the barrier for electrons between insulators was no better than predicting none.", "caveats": ["By our own rule, a cell is partly crystallised if its cations' strongest Bragg peak is over half a perfect crystal's. Glassy ones have 0.15 to 0.4 of it, and some lie between.", "The hybrid's gaps of these glasses can miss those of real films by about 2 eV either way. Silica's is 9.9 eV against a measured 8.9 (Afanas'ev and Stesmans, 2000), and MgO's barriers on GaN are 2.3 eV for holes and 0.1 for electrons, against a measured 1.2 and 2.8 (Supardan and colleagues, 2019)."], "quench_ps": 14.1, "partly_crystallised": false, "density_g_cm3": 3.214, "optical_permittivity_zz": 2.528, "gap_ev": {"r2scan": 3.558, "hse06": 4.727, "dielectric_dependent_pbe0": 7.016, "dielectric_dependent_pbe0_with_vibrations": 6.741}, "cations": {"Al": {"anions_around": 4.273, "median_bond_angstrom": 1.8}, "Ge": {"anions_around": 4.091, "median_bond_angstrom": 1.755}}, "largest_force_left_ev_angstrom": 0.056, "structure_from_learned_potential": {"lattice_angstrom": [[12.065, 0.0, 0.0], [0.0, 12.065, 0.0], [0.0, 0.0, 12.065]], "sites_fractional": [["Al", 0.3873, 0.2271, 0.5028], ["Ge", 0.6273, 0.4035, 0.3922], ["O", 0.5139, 0.9562, 0.0828], ["Al", 0.7692, 0.9573, 0.5565], ["O", 0.6354, 0.6486, 0.9147], ["O", 0.0895, 0.1088, 0.0091], ["O", 0.8175, 0.603, 0.5532], ["Ge", 0.0814, 0.4757, 0.2938], ["Ge", 0.5794, 0.8598, 0.7356], ["O", 0.6924, 0.1634, 0.6425], ["Ge", 0.861, 0.6949, 0.46], ["O", 0.0037, 0.7164, 0.4442], ["Al", 0.1982, 0.7832, 0.9195], ["O", 0.3068, 0.0231, 0.4075], ["O", 0.521, 0.519, 0.7356], ["O", 0.245, 0.8777, 0.8035], ["Al", 0.6927, 0.1758, 0.0268], ["O", 0.5001, 0.7318, 0.0575], ["O", 0.1393, 0.142, 0.4046], ["Ge", 0.04, 0.9939, 0.9412], ["O", 0.2606, 0.7051, 0.0292], ["O", 0.0001, 0.4509, 0.5491], ["O", 0.6561, 0.2992, 0.8073], ["O", 0.3883, 0.5277, 0.5615], ["O", 0.7446, 0.4481, 0.3277], ["Ge", 0.0745, 0.6691, 0.7274], ["O", 0.5595, 0.2288, 0.0088], ["O", 0.3404, 0.5889, 0.1818], ["Al", 0.2634, 0.7158, 0.1817], ["O", 0.6778, 0.8742, 0.2413], ["O", 0.7488, 0.5282, 0.7548], ["Al", 0.2577, 0.3693, 0.1317], ["Al", 0.9457, 0.3174, 0.5675], ["O", 0.0444, 0.2352, 0.6489], ["O", 0.3297, 0.8302, 0.2425], ["Al", 0.7572, 0.0811, 0.7484], ["O", 0.2229, 0.2762, 0.796], ["O", 0.8641, 0.0235, 0.649], ["Ge", 0.0126, 0.2127, 0.3575], ["Ge", 0.1364, 0.4885, 0.5271], ["O", 0.3656, 0.716, 0.6971], ["O", 0.7174, 0.0532, 0.1048], ["O", 0.0776, 0.0264, 0.5943], ["Al", 0.4953, 0.375, 0.0201], ["O", 0.1568, 0.6699, 0.8426], ["Al", 0.8176, 0.5446, 0.2527], ["O", 0.048, 0.8018, 0.683], ["Ge", 0.3431, 0.8583, 0.6941], ["O", 0.5007, 0.8687, 0.8583], ["O", 0.4694, 0.9089, 0.6502], ["O", 0.8486, 0.3716, 0.6631], ["O", 0.0585, 0.0217, 0.7942], ["O", 0.1694, 0.5367, 0.3977], ["Ge", 0.043, 0.7927, 0.3244], ["O", 0.4951, 0.1239, 0.5168], ["Al", 0.1145, 0.1326, 0.1447], ["O", 0.8016, 0.834, 0.4722], ["O", 0.8692, 0.1838, 0.7762], ["O", 0.1583, 0.4634, 0.1763], ["Al", 0.2976, 0.3809, 0.8635], ["Al", 0.1243, 0.9221, 0.7002], ["Al", 0.3133, 0.5661, 0.0313], ["Ge", 0.7714, 0.4122, 0.0283], ["O", 0.1754, 0.6007, 0.6218], ["Ge", 0.5092, 0.4572, 0.6043], ["Al", 0.5364, 0.2346, 0.8634], ["O", 0.8154, 0.5203, 0.1095], ["O", 0.1115, 0.877, 0.9808], ["O", 0.5511, 0.0774, 0.281], ["O", 0.2183, 0.0448, 0.2155], ["O", 0.4661, 0.3101, 0.6059], ["O", 0.9568, 0.5398, 0.2916], ["O", 0.4913, 0.1406, 0.7638], ["O", 0.4445, 0.5275, 0.9838], ["O", 0.2146, 0.2386, 0.1782], ["O", 0.4288, 0.3288, 0.8938], ["O", 0.6252, 0.7281, 0.6997], ["O", 0.998, 0.1533, 0.2293], ["O", 0.9716, 0.5766, 0.7367], ["O", 0.0751, 0.343, 0.3564], ["Ge", 0.5551, 0.8469, 0.9944], ["O", 0.6882, 0.9471, 0.6949], ["Ge", 0.6343, 0.6044, 0.778], ["Ge", 0.6092, 0.9876, 0.1885], ["Ge", 0.188, 0.2653, 0.6609], ["O", 0.8502, 0.3941, 0.9033], ["O", 0.6311, 0.4573, 0.5325], ["Ge", 0.2523, 0.9312, 0.3019], ["Ge", 0.3185, 0.5829, 0.6766], ["O", 0.3473, 0.2519, 0.3721], ["O", 0.7771, 0.2774, 0.0778], ["O", 0.6279, 0.4432, 0.0022], ["O", 0.9163, 0.2226, 0.4627], ["O", 0.245, 0.9215, 0.6028], ["O", 0.2194, 0.3767, 0.5738], ["O", 0.2703, 0.1628, 0.5855], ["O", 0.1359, 0.8953, 0.3825], ["O", 0.2524, 0.4311, 0.995], ["Al", 0.7908, 0.8354, 0.3147], ["Al", 0.4557, 0.503, 0.2278], ["O", 0.2965, 0.4991, 0.7855], ["O", 0.4965, 0.4543, 0.3553], ["Ge", 0.5528, 0.1788, 0.641], ["O", 0.9275, 0.8618, 0.2739], ["Al", 0.8598, 0.5247, 0.6646], ["O", 0.7054, 0.026, 0.4513], ["Al", 0.6086, 0.1205, 0.4072], ["Al", 0.259, 0.1657, 0.3052], ["Ge", 0.197, 0.0436, 0.5105], ["Al", 0.979, 0.1029, 0.6927], ["O", 0.4087, 0.3824, 0.1444], ["O", 0.1278, 0.7229, 0.2324], ["O", 0.6287, 0.2618, 0.4078], ["O", 0.7957, 0.6822, 0.3251], ["O", 0.6964, 0.8556, 0.972], ["Al", 0.7664, 0.9771, 0.9838], ["O", 0.5761, 0.5623, 0.1729], ["O", 0.7124, 0.0878, 0.8962], ["Ge", 0.5659, 0.5986, 0.0331], ["Ge", 0.7985, 0.3173, 0.7925], ["O", 0.902, 0.9703, 0.9539]]}, "structure_after_r2scan": {"lattice_angstrom": [[12.186, 0.213, 0.102], [0.213, 12.143, -0.057], [0.102, -0.057, 11.958]], "sites_fractional": [["Al", 0.3881, 0.2264, 0.5031], ["Ge", 0.628, 0.4001, 0.3898], ["O", 0.5177, 0.9582, 0.0811], ["Al", 0.77, 0.9557, 0.5551], ["O", 0.6299, 0.6483, 0.9121], ["O", 0.0872, 0.1155, 0.0071], ["O", 0.8185, 0.5957, 0.5453], ["Ge", 0.0783, 0.4747, 0.299], ["Ge", 0.581, 0.8601, 0.7328], ["O", 0.6928, 0.1601, 0.6381], ["Ge", 0.8603, 0.6912, 0.4566], ["O", 0.0006, 0.7167, 0.4422], ["Al", 0.1967, 0.7849, 0.9212], ["O", 0.3046, 0.017, 0.4036], ["O", 0.5208, 0.5221, 0.7333], ["O", 0.2441, 0.874, 0.8022], ["Al", 0.6936, 0.1746, 0.0267], ["O", 0.5055, 0.7357, 0.062], ["O", 0.1446, 0.1455, 0.4063], ["Ge", 0.0411, 0.9986, 0.9436], ["O", 0.2602, 0.7036, 0.0279], ["O", 0.0012, 0.4522, 0.5641], ["O", 0.656, 0.2986, 0.8047], ["O", 0.3829, 0.5205, 0.5631], ["O", 0.742, 0.4472, 0.3247], ["Ge", 0.0677, 0.6765, 0.7297], ["O", 0.562, 0.2316, 0.0077], ["O", 0.3364, 0.5872, 0.1832], ["Al", 0.259, 0.7146, 0.1815], ["O", 0.6756, 0.8728, 0.2391], ["O", 0.7487, 0.5276, 0.7515], ["Al", 0.2615, 0.3685, 0.1344], ["Al", 0.9517, 0.3179, 0.572], ["O", 0.0472, 0.2349, 0.6559], ["O", 0.3237, 0.8268, 0.2401], ["Al", 0.7578, 0.0803, 0.7457], ["O", 0.2276, 0.2817, 0.7985], ["O", 0.8652, 0.0187, 0.6478], ["Ge", 0.0176, 0.2144, 0.3612], ["Ge", 0.1349, 0.4874, 0.5337], ["O", 0.3645, 0.7146, 0.6862], ["O", 0.7171, 0.0524, 0.1048], ["O", 0.0796, 0.0289, 0.5929], ["Al", 0.4975, 0.3781, 0.0187], ["O", 0.1453, 0.6766, 0.847], ["Al", 0.8152, 0.5432, 0.253], ["O", 0.051, 0.8071, 0.6784], ["Ge", 0.3436, 0.8566, 0.6917], ["O", 0.5073, 0.8696, 0.8599], ["O", 0.4684, 0.9068, 0.6509], ["O", 0.8493, 0.3722, 0.6631], ["O", 0.0565, 0.0221, 0.7944], ["O", 0.1627, 0.5357, 0.4028], ["Ge", 0.0383, 0.7951, 0.3236], ["O", 0.4987, 0.1241, 0.5149], ["Al", 0.1201, 0.1372, 0.1423], ["O", 0.7981, 0.8296, 0.4736], ["O", 0.8663, 0.183, 0.7705], ["O", 0.1589, 0.4595, 0.1828], ["Al", 0.3006, 0.3849, 0.8635], ["Al", 0.1256, 0.9235, 0.6988], ["Al", 0.3127, 0.5648, 0.031], ["Ge", 0.7695, 0.4096, 0.0291], ["O", 0.1717, 0.5989, 0.6277], ["Ge", 0.5073, 0.4555, 0.6035], ["Al", 0.5389, 0.2361, 0.8622], ["O", 0.8138, 0.5168, 0.1089], ["O", 0.1186, 0.8862, 0.987], ["O", 0.551, 0.0804, 0.2807], ["O", 0.2195, 0.0448, 0.2119], ["O", 0.4663, 0.3092, 0.6056], ["O", 0.9523, 0.5372, 0.2941], ["O", 0.4961, 0.1412, 0.7642], ["O", 0.4455, 0.5296, 0.9849], ["O", 0.2203, 0.2377, 0.1769], ["O", 0.4322, 0.3332, 0.8914], ["O", 0.6259, 0.7272, 0.6954], ["O", 0.0048, 0.1601, 0.2301], ["O", 0.9604, 0.5942, 0.7369], ["O", 0.0707, 0.3459, 0.3669], ["Ge", 0.5623, 0.8453, 0.9948], ["O", 0.6872, 0.9464, 0.6916], ["Ge", 0.6327, 0.6041, 0.7737], ["Ge", 0.6095, 0.9883, 0.1875], ["Ge", 0.1881, 0.2644, 0.6651], ["O", 0.8475, 0.39, 0.9021], ["O", 0.6293, 0.4531, 0.5317], ["Ge", 0.2451, 0.9299, 0.299], ["Ge", 0.3147, 0.584, 0.6782], ["O", 0.3485, 0.2458, 0.3714], ["O", 0.774, 0.2754, 0.0777], ["O", 0.6281, 0.444, 0.0015], ["O", 0.9225, 0.2211, 0.4701], ["O", 0.2473, 0.924, 0.602], ["O", 0.2182, 0.3739, 0.5769], ["O", 0.273, 0.1614, 0.5875], ["O", 0.1267, 0.8993, 0.3767], ["O", 0.2555, 0.4323, 0.9981], ["Al", 0.7858, 0.835, 0.316], ["Al", 0.453, 0.5017, 0.2297], ["O", 0.2976, 0.5083, 0.7944], ["O", 0.4959, 0.4493, 0.3558], ["Ge", 0.5545, 0.1788, 0.639], ["O", 0.9209, 0.8606, 0.2736], ["Al", 0.8629, 0.5254, 0.6621], ["O", 0.71, 0.0229, 0.4457], ["Al", 0.6129, 0.12, 0.4047], ["Al", 0.2634, 0.1618, 0.3036], ["Ge", 0.2005, 0.0465, 0.5119], ["Al", 0.9769, 0.1014, 0.6899], ["O", 0.4102, 0.3824, 0.1447], ["O", 0.1237, 0.7215, 0.2309], ["O", 0.6348, 0.2593, 0.4041], ["O", 0.7933, 0.682, 0.3224], ["O", 0.7027, 0.854, 0.9722], ["Al", 0.77, 0.9741, 0.9834], ["O", 0.5703, 0.5607, 0.1744], ["O", 0.7171, 0.0851, 0.8951], ["Ge", 0.5636, 0.5991, 0.0338], ["Ge", 0.7961, 0.3175, 0.7896], ["O", 0.9064, 0.9698, 0.9607]]}, "run_times": ["r²SCAN and HSE06 on the channel's crystal in our DFT code (8 atoms): 8 s on 16 vCPUs (Intel Xeon).", "melt, quench and vibrations of the glass with PET-MAD, 6 runs (121 atoms): 3,716 to 3,879 s each on 4 vCPUs (AMD EPYC).", "r²SCAN relaxation of the glass in our DFT code, 6 runs (121 atoms): 170 to 587 s each on 16 vCPUs (AMD EPYC, Intel Xeon).", "levels of the glass in our DFT code, once with HSE06 and twice with dielectric-dependent PBE0, 6 runs (121 atoms): 421 to 585 s each on 16 vCPUs (AMD EPYC, Intel Xeon).", "melt and quench of the insulator on the channel with PET-MAD, 10 runs (290 atoms): 1,272 to 2,353 s each on 16 vCPUs (AMD EPYC).", "r²SCAN relaxation of the stack in our DFT code, 10 runs (386 atoms): 254 to 558 s each on 16 vCPUs (AMD EPYC, Intel Xeon)."]}